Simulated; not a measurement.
{"formula": "CaLaIn2", "space_group": "I4/mmm", "property": "relaxed structure and formation energy", "method": {"name": "r²SCAN", "program": "dft", "known_error": "On alloys and other crystals with few anions or none in our tests, it missed measured formation enthalpies by 0.05 eV per atom and volumes by 1.5% on average. Its competing phases and elements may have used any of our builds. Put on one zero, their energies agreed within 0.13 meV per atom in nine of ten, but about one magnetic run in fifty ended in another state."}, "notes": ["A learned potential took the relaxation's first steps, and DFT finished it. No distortion of lower symmetry was looked for, except any that an order of spins or orbitals brings, so the crystal may be unstable against one.", "The hull is built from a list of measured and predicted phases of these elements, in the same method. Most of those were relaxed by a learned potential and then loosely by DFT, which in a few left the potential's cell as it was.", "The states at the Fermi level are averaged over about 0.1 eV.", "The formation energy is relative to fcc Ca, double hcp La and tetragonal In."], "values": {"formation_energy_eV_per_atom": -0.641, "energy_above_hull_meV_per_atom": 0, "cohesive_energy_eV_per_atom": 3.34, "band_gap_eV": 0.0, "states_at_fermi_level_per_eV_per_atom": 0.38, "unenhanced_sommerfeld_coefficient_mJ_per_K2_per_mol_of_atoms": 0.9, "density_g_per_cm3": 5.74, "volume_Å3_per_atom": 29.57, "magnetic_order": "none", "dimensions_of_bonding": 3, "is_polar": false, "nearest_neighbours_Å": {"In–In": 3.06, "Ca–In": 3.43, "La–In": 3.43}, "neighbours": {"Ca": "8 In (4 at 3.43 and 4 at 3.48 Å), 1 Ca at 3.58 Å and 4 La at 3.67 Å", "La": "8 In at 3.43 Å and 4 Ca at 3.67 Å [distorted cuboctahedron]", "In": "2 In at 3.06 Å (90° apart), 4 La at 3.43 Å and 4 Ca (2 at 3.43 and 2 at 3.48 Å)"}, "lowest_mixture_of_other_formulas": [{"formula": "CaIn", "space_group": "I4/mmm", "share_of_atoms": 0.5, "formation_energy_eV_per_atom": -0.586, "structure_is_from": "the Materials Project"}, {"formula": "LaIn", "space_group": "I4/mmm", "share_of_atoms": 0.5, "formation_energy_eV_per_atom": -0.66, "structure_is_from": "our own calculations"}], "energy_above_that_mixture_meV_per_atom": -18}, "structure": {"cell": {"a": 7.29, "c": 8.902}, "sites": [["Ca", "4e", 0, 0, 0.2012], ["La", "4d", 0, 0.5, 0.25], ["In", "8h", 0.2898, 0.2898, 0]], "relaxed_in": "r²SCAN", "before_relaxation": {"source": "a calculated one, made by putting other elements into a structure from the Materials Project or the Crystallography Open Database and relaxing it with the learned potential PET-OMat", "space_group": "I4/mmm", "cell": {"a": 7.373, "c": 8.829}, "sites": [["Ca", "4e", 0, 0, 0.2015], ["La", "4d", 0, 0.5, 0.25], ["In", "8h", 0.2875, 0.2875, 0]]}}, "notes_on_the_results": {"notes": ["Another structure of this formula, one built by analogy with a form of CaCeIn₂, in space group Fm-3m, lies 25 meV per atom above the crystal.", "No lower state came from starting with parallel or opposed spins."]}, "run_times": {"relaxation_and_ground_state": ["The learned potential PET-MAD, first guess at the structure, which DFT may not use (8 atoms): 11 s on 4 vCPUs (AMD EPYC).", "r²SCAN single point, 9 runs: from 7 s (8 atoms, 5×5×5 k-mesh, light settings) to 20 s (16 atoms, 64 k-points, spin-polarised, light settings) on 4 vCPUs (AMD EPYC), summing to 1.9 min.", "r²SCAN single point, 2 runs (16 atoms, 64 k-points, spin-polarised, light settings): 9 s each on 16 vCPUs (AMD EPYC).", "r²SCAN relaxation (8 atoms, 192 k-points, 4 steps): 17 s on 4 vCPUs (AMD EPYC).", "r²SCAN single point with band energies (8 atoms, 192 k-points, bands at 106 k-points): 8 s on 16 vCPUs (AMD EPYC).", "Together these used 16 vCPU-minutes."]}}